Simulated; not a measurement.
{"formula": "Ba3Bi2MgO9", "space_group": "P-3m1", "property": "Seebeck coefficient against doping and temperature", "of": {"carriers": "electrons"}, "method": {"name": "Boltzmann equation at a constant relaxation time, on HSE06's bands with spin–orbit coupling, as our own script fitted them to its levels and r²SCAN's", "program": "The DFT code and BoltzTraP2 26.3.1", "known_error": "In our tests on five undoped semimetals at 300 K, it had the wrong sign in two, and missed the measured coefficients by 8 to 79 μV/K, while it gave another, Fe₂VAl, a false gap of about 1 eV. In later tests with the DFT code on ScAs and WSi₂, whose bands overlap by over 1 eV, it had the right signs, and missed their small coefficients by up to 7 μV/K. In our tests on 16 doped crystals with gaps under 1 eV in r²SCAN, it missed 66 measured coefficients by 20 μV/K in the median, and nine in ten by under 70."}, "notes": ["BoltzTraP2 interpolated the bands from 124 k-points that symmetry leaves distinct, and misses further points near the edges by about 7 meV.", "Each mass is that of one parabolic band with as many electrons and the same conductivity or Seebeck coefficient. Those are of the electrons alone, and count the undoped crystal's own among them.", "The values without an axis are for grains of all orientations side by side.", "While one sign of carrier conducts, the coefficient depends on how the relaxation time changes with energy, and not on its length. The second set of values has scattering in proportion to the density of states, which in doped crystals missed measurements by more, nearly always falling short, and sometimes had the wrong sign.", "The highest power factor is sought among the dopings of 10¹⁷ to 10²¹ per cm³ that give the coefficient the carriers' own sign, and leave the Fermi level within 0.5 eV of the gap.", "Doping only moves the Fermi level in the static crystal's bands, which is crude at 10²¹ per cm³. Phonon drag and polarons are left out, and whether the crystal can be so doped or so heated isn't calculated."], "caution": "Some of these results are doubtful; see the notes after them.", "values": {"net_doping_per_cm3": [1e+18, 1e+19, 1e+20, 1e+21], "seebeck_coefficient_microvolt_per_K": {"300 K": [-265, -102, -28, null], "600 K": [-357, -174, -56, null], "900 K": [-330, -224, -82, null]}, "seebeck_coefficient_with_scattering_by_density_of_states_microvolt_per_K": {"300 K": [-215, -64, -12, null], "600 K": [-301, -123, -25, null], "900 K": [-300, -167, -39, null]}, "seebeck_coefficient_by_axis_microvolt_per_K": {"a": {"300 K": [-268, -104, -29, null], "600 K": [-360, -177, -58, null], "900 K": [-328, -226, -85, null]}, "c": {"300 K": [-261, -98, -26, null], "600 K": [-352, -170, -52, null], "900 K": [-333, -218, -77, null]}}, "conductivity_over_relaxation_time_1e18_per_ohm_m_s": {"300 K": [0.16, 1.5, 12, null], "600 K": [0.15, 1.4, 11, null], "900 K": [0.27, 1.4, 11, null]}, "conductivity_over_relaxation_time_by_axis_1e18_per_ohm_m_s": {"a": {"300 K": [0.16, 1.5, 12, null], "600 K": [0.15, 1.4, 12, null], "900 K": [0.27, 1.4, 12, null]}, "c": {"300 K": [0.17, 1.5, 11, null], "600 K": [0.15, 1.4, 10, null], "900 K": [0.26, 1.3, 10, null]}}, "undoped_seebeck_coefficient_microvolt_per_K": {"600 K": -505, "900 K": -330}, "undoped_seebeck_coefficient_with_scattering_by_density_of_states_microvolt_per_K": {"600 K": -537, "900 K": -330}, "undoped_seebeck_coefficient_by_axis_microvolt_per_K": {"a": {"600 K": -494, "900 K": -323}, "c": {"600 K": -529, "900 K": -342}}, "undoped_conductivity_over_relaxation_time_1e18_per_ohm_m_s": {"600 K": 0.0098, "900 K": 0.19}, "undoped_conductivity_over_relaxation_time_by_axis_1e18_per_ohm_m_s": {"a": {"600 K": 0.0098, "900 K": 0.2}, "c": {"600 K": 0.0097, "900 K": 0.19}}, "undoped_carriers_of_each_sign_per_cm3": {"600 K": 6.2e+16, "900 K": 1.3e+18}, "fermi_level_above_the_conduction_band_bottom_eV": {"300 K": [-0.01, 0.09, 0.38, null], "600 K": [-0.08, 0.06, 0.38, null], "900 K": [-0.13, 0.02, 0.36, null]}, "conductivity_mass_in_electron_masses": {"300 K": [0.18, 0.19, 0.24, null], "600 K": [0.19, 0.2, 0.25, null], "900 K": [0.2, 0.21, 0.25, null]}, "seebeck_mass_in_electron_masses": {"300 K": [0.17, 0.17, 0.2, null], "600 K": [0.17, 0.18, 0.2, null], "900 K": [0.18, 0.18, 0.21, null]}, "highest_power_factor_over_relaxation_time_1e10_W_per_m_K2_s": {"300 K": 1.6, "600 K": 4.5, "900 K": 8.3}, "doping_at_that_power_factor_per_cm3": {"300 K": 6e+18, "600 K": 2e+19, "900 K": 4e+19}, "seebeck_coefficient_at_that_power_factor_microvolt_per_K": {"300 K": -131, "600 K": -127, "900 K": -130}, "gap_of_these_bands_eV": 0.74}, "structure": {"cell": {"a": 5.932, "c": 7.28}, "sites": [["Ba", "1a", 0, 0, 0], ["Ba", "2d", "1/3", "2/3", 0.3409], ["Bi", "2d", "1/3", "2/3", 0.8212], ["Mg", "1b", 0, 0, 0.5], ["O", "3e", 0.5, 0, 0], ["O", "6i", 0.1659, 0.8341, 0.6682]], "relaxed_in": "r²SCAN", "starting_structure": "a calculated one from the Alexandria database"}, "ground_state": {"method": "r²SCAN", "program": "dft", "energy_above_hull_meV_per_atom": 0, "magnetic_order": "none"}, "notes_on_the_results": {"notes": ["The bands are r²SCAN's, corrected by a fit to HSE06's own levels at 48 k-points. Near the edges the fit misses a point that is left out of it by about 17 meV, on average.", "The bands have a gap of 0.74 eV, against an overlap of 0.10 eV in r²SCAN with spin–orbit coupling. HSE06 was made self-consistent on a thin k-mesh, which can widen a narrow gap by about 0.05 eV.", "Within 0.3 eV of their bottom, the conduction bands have minima at Γ (one valley). Near the valence band's top the fit misses one of HSE06's own levels by 35 meV.", "If the real crystal has a gap, even HSE06 may leave it too narrow or closed, since the structure was relaxed without one, which can move the bonds that set it.", "The undoped crystal's own electrons and holes change the coefficient by 10 μV/K or more up to 10¹⁸ per cm³ at 900 K, and the second set's often at heavier doping and lower temperature too. Those values hang on the gap, and on giving electrons and holes the same relaxation time.", "The undoped values hang on the gap, and the coefficient above all on the assumption that electrons and holes have the same relaxation time. At 600 K they hold only for a perfect crystal, since a real one's defects can outnumber so few carriers. At 300 K the gap is too wide for the sums to give them.", "A null Seebeck coefficient at one doping is where the Fermi level would lie over 0.5 eV beyond the gap, which wasn't calculated.", "The remaining notes are on the crystal's structure and ground state.", "The ground state's bands, in r²SCAN, touch or overlap only slightly, and that functional can close a real gap."]}, "run_times": {"this_property": ["r²SCAN+SOC single point with band energies, 7 runs (15 atoms, 288 k-points): from 17 s (bands at 4 k-points) to 38 s (bands at 84 k-points) on 16 vCPUs (AMD EPYC), summing to 2.9 min.", "Gaussian-process model of a hybrid's correction to the bands, 4 runs: 1 to 2 s each on 4 vCPUs (AMD EPYC), summing to 7 s.", "HSE06+SOC single point with band energies, 3 runs (15 atoms, 18 k-points, light settings): from 76 s (bands at 12 k-points) to 3.4 min (bands at 18 k-points) on 16 vCPUs, summing to 6.3 min.", "BoltzTraP2, band interpolation and Boltzmann transport (15 atoms, 15 bands, 124 irreducible k-points): 7 s on 4 vCPUs (AMD EPYC).", "BoltzTraP2, band interpolation and search for valleys (15 atoms, 15 bands, 124 irreducible k-points): 3 s on 4 vCPUs (AMD EPYC).", "Together these used 2.5 vCPU-hours."]}}